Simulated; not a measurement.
{"material": "amorphous Ca₀.₆Si₀.₄O₁.₂N₀.₁₃ on 4H-SiC", "family": "amorphous insulators on GaN and silicon carbide", "design": {"channel": "4H-SiC", "host": "Ca", "guest": "Si", "share": 0.4, "nitrogen": 0.1}, "what": "one periodic stack of amorphous Ca₀.₆Si₀.₄O₁.₂N₀.₁₃ and 4H-SiC(0001), with two interfaces", "formula": "Ca28C120H24N8O66Si139", "method": "Quenched from the melt with the learned potential PET-MAD, and partly relaxed in r²SCAN with the channel's inner planes held. The barriers use this stack's line-up, HSE06 edges for the channel, and dielectric-dependent PBE0 edges for the vibrating glass. The channel is two mirrored halves, whose backs are capped with hydrogen and face each other across a gap.", "check_against_measurements": {"summary": "Barriers for holes were compared with 18 photoemission values from three groups, mostly of simple oxides on GaN. A change of insulator within one group's values was 0.63 eV off, against 1.03 eV for predicting no change, but among the metal oxides alone it was hardly better than predicting no change. Barriers for electrons failed the same check (1.6 eV off, no better than no change), and oxynitrides, the interface's own dipole and the other properties are unchecked.", "properties": {"barrier for holes": {"bar": "missed, with an error in a change of 0.63 eV, where 0.5 was allowed and predicting no change gives 1.03", "least_change_taken_as_resolved": "0.65 eV"}}, "failed": {"barrier for electrons": "an error in a change of 1.63 eV, against a bar of 0.50 and 1.60 for predicting no change"}}, "known_limit": "Against 12 measured cases on GaN and SiC, ten of this method's conduction edges were within about 0.8 eV, as often high as low. MgO's was about 3 eV too low, and that of an oxide of Al and Ti 1.5 eV too high. So a change in the barrier for electrons between insulators was no better than predicting none.", "caveats": ["By our own rule, a cell is partly crystallised if its cations' strongest Bragg peak is over half a perfect crystal's. Glassy ones have 0.15 to 0.4 of it, and some lie between.", "The hybrid's gaps of these glasses can miss those of real films by about 2 eV either way. Silica's is 9.9 eV against a measured 8.9 (Afanas'ev and Stesmans, 2000), and MgO's barriers on GaN are 2.3 eV for holes and 0.1 for electrons, against a measured 1.2 and 2.8 (Supardan and colleagues, 2019)."], "quench_ps": 13.8, "partly_crystallised": false, "strongest_bragg_peak_of_the_cations": 0.182, "barriers_ev": {"electrons": 2.028, "holes": 0.863}, "r2scan_gap_at_one_k_point_ev": 0.914, "largest_force_left_ev_angstrom": 0.109, "structure_from_learned_potential": {"lattice_angstrom": [[9.228, 5.328, 0.0], [-9.228, 5.328, 0.0], [0.0, 0.0, 48.804]], "sites_fractional": [["Si", 0.9938, 0.4951, 0.5613], ["Si", 0.1706, 0.8383, 0.5614], ["Si", 0.997, 0.0029, 0.5588], ["Si", 0.1659, 0.3342, 0.5627], ["Si", 0.3304, 0.6647, 0.5645], ["Si", 0.3317, 0.1695, 0.5615], ["Si", 0.4992, 0.4967, 0.563], ["Si", 0.6658, 0.8337, 0.5602], ["Si", 0.4975, 0.0016, 0.5606], ["Si", 0.6644, 0.3375, 0.5607], ["Si", 0.8441, 0.6726, 0.5641], ["Si", 0.8301, 0.1678, 0.5589], ["C", 0.1637, 0.6647, 0.5503], ["C", 0.3331, 0.0021, 0.5475], ["C", 0.1652, 0.1689, 0.5483], ["C", 0.3336, 0.5013, 0.5498], ["C", 0.4972, 0.8321, 0.5497], ["C", 0.4989, 0.334, 0.5482], ["C", 0.6709, 0.6672, 0.5508], ["C", 0.8292, 0.0002, 0.5466], ["C", 0.6644, 0.1699, 0.5485], ["C", 0.8331, 0.5033, 0.5487], ["C", 0.0019, 0.8363, 0.5491], ["C", 0.9992, 0.3339, 0.5485], ["Si", 0.1664, 0.666, 0.5106], ["Si", 0.3331, 0.0004, 0.5095], ["Si", 0.1669, 0.1675, 0.5098], ["Si", 0.3334, 0.5004, 0.5108], ["Si", 0.4988, 0.8324, 0.5102], ["Si", 0.4996, 0.3334, 0.5098], ["Si", 0.6678, 0.6664, 0.5107], ["Si", 0.8324, 0.9998, 0.5087], ["Si", 0.6657, 0.1673, 0.5096], ["Si", 0.8333, 0.5012, 0.5099], ["Si", 1.0, 0.8331, 0.5099], ["Si", 0.0005, 0.3339, 0.5097], ["C", 0.1667, 0.5, 0.4971], ["C", 0.3333, 0.8333, 0.4971], ["C", 0.1667, 1.0, 0.4971], ["C", 0.3333, 0.3333, 0.4971], ["C", 0.5, 0.6667, 0.4971], ["C", 0.5, 0.1667, 0.4971], ["C", 0.6667, 0.5, 0.4971], ["C", 0.8333, 0.8333, 0.4971], ["C", 0.6667, 1.0, 0.4971], ["C", 0.8333, 0.3333, 0.4971], ["C", 0.0, 0.6667, 0.4971], ["C", 0.0, 0.1667, 0.4971], ["Si", 0.1667, 0.5, 0.4583], ["Si", 0.3333, 0.8333, 0.4583], ["Si", 0.1667, 1.0, 0.4583], ["Si", 0.3333, 0.3333, 0.4583], ["Si", 0.5, 0.6667, 0.4583], ["Si", 0.5, 0.1667, 0.4583], ["Si", 0.6667, 0.5, 0.4583], ["Si", 0.8333, 0.8333, 0.4583], ["Si", 0.6667, 1.0, 0.4583], ["Si", 0.8333, 0.3333, 0.4583], ["Si", 0.0, 0.6667, 0.4583], ["Si", 0.0, 0.1667, 0.4583], ["C", 0.1667, 0.6667, 0.4454], ["C", 0.3333, 0.0, 0.4454], ["C", 0.1667, 0.1667, 0.4454], ["C", 0.3333, 0.5, 0.4454], ["C", 0.5, 0.8333, 0.4454], ["C", 0.5, 0.3333, 0.4454], ["C", 0.6667, 0.6667, 0.4454], ["C", 0.8333, 0.0, 0.4454], ["C", 0.6667, 0.1667, 0.4454], ["C", 0.8333, 0.5, 0.4454], ["C", 0.0, 0.8333, 0.4454], ["C", 0.0, 0.3333, 0.4454], ["Si", 0.1667, 0.6667, 0.4067], ["Si", 0.3333, 0.0, 0.4067], ["Si", 0.1667, 0.1667, 0.4067], ["Si", 0.3333, 0.5, 0.4067], ["Si", 0.5, 0.8333, 0.4067], ["Si", 0.5, 0.3333, 0.4067], ["Si", 0.6667, 0.6667, 0.4067], ["Si", 0.8333, 0.0, 0.4067], ["Si", 0.6667, 0.1667, 0.4067], ["Si", 0.8333, 0.5, 0.4067], ["Si", 0.0, 0.8333, 0.4067], ["Si", 0.0, 0.3333, 0.4067], ["C", 1.0, 0.5, 0.394], ["C", 0.1667, 0.8333, 0.394], ["C", 0.0, 0.0, 0.394], ["C", 0.1667, 0.3333, 0.394], ["C", 0.3333, 0.6667, 0.394], ["C", 0.3333, 0.1667, 0.394], ["C", 0.5, 0.5, 0.394], ["C", 0.6667, 0.8333, 0.394], ["C", 0.5, 1.0, 0.394], ["C", 0.6667, 0.3333, 0.394], ["C", 0.8333, 0.6667, 0.394], ["C", 0.8333, 0.1667, 0.394], ["Si", 1.0, 0.5, 0.3552], ["Si", 0.1667, 0.8333, 0.3552], ["Si", 0.0, 0.0, 0.3552], ["Si", 0.1667, 0.3333, 0.3552], ["Si", 0.3333, 0.6667, 0.3552], ["Si", 0.3333, 0.1667, 0.3552], ["Si", 0.5, 0.5, 0.3552], ["Si", 0.6667, 0.8333, 0.3552], ["Si", 0.5, 1.0, 0.3552], ["Si", 0.6667, 0.3333, 0.3552], ["Si", 0.8333, 0.6667, 0.3552], ["Si", 0.8333, 0.1667, 0.3552], ["C", 0.1667, 0.6667, 0.3422], ["C", 0.3333, 0.0, 0.3422], ["C", 0.1667, 0.1667, 0.3422], ["C", 0.3333, 0.5, 0.3422], ["C", 0.5, 0.8333, 0.3422], ["C", 0.5, 0.3333, 0.3422], ["C", 0.6667, 0.6667, 0.3422], ["C", 0.8333, 0.0, 0.3422], ["C", 0.6667, 0.1667, 0.3422], ["C", 0.8333, 0.5, 0.3422], ["C", 0.0, 0.8333, 0.3422], ["C", 0.0, 0.3333, 0.3422], ["H", 0.1667, 0.6667, 0.3203], ["H", 0.3333, 0.0, 0.3203], ["H", 0.1667, 0.1667, 0.3203], ["H", 0.3333, 0.5, 0.3203], ["H", 0.5, 0.8333, 0.3203], ["H", 0.5, 0.3333, 0.3203], ["H", 0.6667, 0.6667, 0.3203], ["H", 0.8333, 0.0, 0.3203], ["H", 0.6667, 0.1667, 0.3203], ["H", 0.8333, 0.5, 0.3203], ["H", 0.0, 0.8333, 0.3203], ["H", 0.0, 0.3333, 0.3203], ["Si", 0.9969, 0.5007, 0.002], ["Si", 0.1665, 0.8347, 0.0086], ["Si", 0.9997, 0.0022, 0.9965], ["Si", 0.1672, 0.3425, 0.9967], ["Si", 0.3362, 0.6788, 0.9974], ["Si", 0.3315, 0.1656, 0.9957], ["Si", 0.5011, 0.5013, 0.0065], ["Si", 0.6687, 0.837, 0.9991], ["Si", 0.5048, 0.0056, 0.9988], ["Si", 0.6702, 0.3386, 0.9987], ["Si", 0.8357, 0.6665, 0.0028], ["Si", 0.8328, 0.1663, 0.9978], ["C", 0.1671, 0.667, 0.0137], ["C", 0.3342, 0.003, 0.0125], ["C", 0.1677, 0.1725, 0.0094], ["C", 0.3347, 0.5068, 0.011], ["C", 0.5016, 0.8374, 0.0124], ["C", 0.4976, 0.3314, 0.0118], ["C", 0.6684, 0.6684, 0.0133], ["C", 0.8355, 0.0014, 0.0122], ["C", 0.6684, 0.1712, 0.0123], ["C", 0.833, 0.5012, 0.0151], ["C", 0.0001, 0.8374, 0.0135], ["C", 0.0016, 0.3353, 0.0121], ["Si", 0.1671, 0.6662, 0.0526], ["Si", 0.3343, 0.0015, 0.0519], ["Si", 0.1663, 0.1682, 0.0498], ["Si", 0.3329, 0.501, 0.0514], ["Si", 0.5007, 0.8347, 0.051], ["Si", 0.4992, 0.3319, 0.0515], ["Si", 0.667, 0.6673, 0.0525], ["Si", 0.8339, 0.0011, 0.0507], ["Si", 0.6677, 0.1673, 0.0509], ["Si", 0.8328, 0.4991, 0.0526], ["Si", 0.9996, 0.8346, 0.0526], ["Si", 0.9997, 0.3322, 0.051], ["C", 0.1667, 0.5, 0.0644], ["C", 0.3333, 0.8333, 0.0644], ["C", 0.1667, 1.0, 0.0644], ["C", 0.3333, 0.3333, 0.0644], ["C", 0.5, 0.6667, 0.0644], ["C", 0.5, 0.1667, 0.0644], ["C", 0.6667, 0.5, 0.0644], ["C", 0.8333, 0.8333, 0.0644], ["C", 0.6667, 1.0, 0.0644], ["C", 0.8333, 0.3333, 0.0644], ["C", 0.0, 0.6667, 0.0644], ["C", 0.0, 0.1667, 0.0644], ["Si", 0.1667, 0.5, 0.1032], ["Si", 0.3333, 0.8333, 0.1032], ["Si", 0.1667, 1.0, 0.1032], ["Si", 0.3333, 0.3333, 0.1032], ["Si", 0.5, 0.6667, 0.1032], ["Si", 0.5, 0.1667, 0.1032], ["Si", 0.6667, 0.5, 0.1032], ["Si", 0.8333, 0.8333, 0.1032], ["Si", 0.6667, 1.0, 0.1032], ["Si", 0.8333, 0.3333, 0.1032], ["Si", 0.0, 0.6667, 0.1032], ["Si", 0.0, 0.1667, 0.1032], ["C", 0.1667, 0.6667, 0.1161], ["C", 0.3333, 0.0, 0.1161], ["C", 0.1667, 0.1667, 0.1161], ["C", 0.3333, 0.5, 0.1161], ["C", 0.5, 0.8333, 0.1161], ["C", 0.5, 0.3333, 0.1161], ["C", 0.6667, 0.6667, 0.1161], ["C", 0.8333, 0.0, 0.1161], ["C", 0.6667, 0.1667, 0.1161], ["C", 0.8333, 0.5, 0.1161], ["C", 0.0, 0.8333, 0.1161], ["C", 0.0, 0.3333, 0.1161], ["Si", 0.1667, 0.6667, 0.1548], ["Si", 0.3333, 0.0, 0.1548], ["Si", 0.1667, 0.1667, 0.1548], ["Si", 0.3333, 0.5, 0.1548], ["Si", 0.5, 0.8333, 0.1548], ["Si", 0.5, 0.3333, 0.1548], ["Si", 0.6667, 0.6667, 0.1548], ["Si", 0.8333, 0.0, 0.1548], ["Si", 0.6667, 0.1667, 0.1548], ["Si", 0.8333, 0.5, 0.1548], ["Si", 0.0, 0.8333, 0.1548], ["Si", 0.0, 0.3333, 0.1548], ["C", 1.0, 0.5, 0.1676], ["C", 0.1667, 0.8333, 0.1676], ["C", 0.0, 0.0, 0.1676], ["C", 0.1667, 0.3333, 0.1676], ["C", 0.3333, 0.6667, 0.1676], ["C", 0.3333, 0.1667, 0.1676], ["C", 0.5, 0.5, 0.1676], ["C", 0.6667, 0.8333, 0.1676], ["C", 0.5, 1.0, 0.1676], ["C", 0.6667, 0.3333, 0.1676], ["C", 0.8333, 0.6667, 0.1676], ["C", 0.8333, 0.1667, 0.1676], ["Si", 1.0, 0.5, 0.2064], ["Si", 0.1667, 0.8333, 0.2064], ["Si", 0.0, 0.0, 0.2064], ["Si", 0.1667, 0.3333, 0.2064], ["Si", 0.3333, 0.6667, 0.2064], ["Si", 0.3333, 0.1667, 0.2064], ["Si", 0.5, 0.5, 0.2064], ["Si", 0.6667, 0.8333, 0.2064], ["Si", 0.5, 1.0, 0.2064], ["Si", 0.6667, 0.3333, 0.2064], ["Si", 0.8333, 0.6667, 0.2064], ["Si", 0.8333, 0.1667, 0.2064], ["C", 0.1667, 0.6667, 0.2193], ["C", 0.3333, 0.0, 0.2193], ["C", 0.1667, 0.1667, 0.2193], ["C", 0.3333, 0.5, 0.2193], ["C", 0.5, 0.8333, 0.2193], ["C", 0.5, 0.3333, 0.2193], ["C", 0.6667, 0.6667, 0.2193], ["C", 0.8333, 0.0, 0.2193], ["C", 0.6667, 0.1667, 0.2193], ["C", 0.8333, 0.5, 0.2193], ["C", 0.0, 0.8333, 0.2193], ["C", 0.0, 0.3333, 0.2193], ["H", 0.1667, 0.6667, 0.2412], ["H", 0.3333, 0.0, 0.2412], ["H", 0.1667, 0.1667, 0.2412], ["H", 0.3333, 0.5, 0.2412], ["H", 0.5, 0.8333, 0.2412], ["H", 0.5, 0.3333, 0.2412], ["H", 0.6667, 0.6667, 0.2412], ["H", 0.8333, 0.0, 0.2412], ["H", 0.6667, 0.1667, 0.2412], ["H", 0.8333, 0.5, 0.2412], ["H", 0.0, 0.8333, 0.2412], ["H", 0.0, 0.3333, 0.2412], ["N", 0.1903, 0.8613, 0.5964], ["Si", 0.416, 0.9102, 0.7108], ["O", 0.6964, 0.5895, 0.7792], ["O", 0.0888, 0.6828, 0.7948], ["O", 0.2893, 0.2481, 0.6575], ["O", 0.1462, 0.2859, 0.8104], ["O", 0.1907, 0.867, 0.8356], ["O", 0.9594, 0.4681, 0.5958], ["O", 0.0973, 0.6717, 0.6388], ["O", 0.04, 0.8999, 0.7959], ["O", 0.5576, 0.0367, 0.6975], ["O", 0.3746, 0.5412, 0.9248], ["O", 0.9214, 0.3305, 0.8045], ["Ca", 0.6644, 0.3706, 0.7916], ["Si", 0.8271, 0.332, 0.8775], ["Si", 0.0298, 0.5915, 0.9059], ["O", 0.338, 0.6318, 0.77], ["O", 0.6828, 0.8536, 0.5949], ["Ca", 0.0608, 0.6253, 0.6908], ["O", 0.6064, 0.3771, 0.6841], ["O", 0.1746, 0.3807, 0.9631], ["Si", 0.2474, 0.5361, 0.9439], ["O", 0.9017, 0.2346, 0.8675], ["O", 0.6808, 0.3611, 0.595], ["Ca", 0.4931, 0.3236, 0.6309], ["Ca", 0.6562, 0.4981, 0.8509], ["Ca", 0.3639, 0.8207, 0.6437], ["Si", 0.404, 0.1029, 0.7585], ["Si", 0.0567, 0.774, 0.62], ["O", 0.4273, 0.6807, 0.8786], ["O", 0.0502, 0.9314, 0.709], ["Ca", 0.078, 0.499, 0.7668], ["Ca", 0.729, 0.1137, 0.8357], ["O", 0.3943, 0.0344, 0.7883], ["Ca", 0.2543, 0.1226, 0.8097], ["O", 0.865, 0.0599, 0.8067], ["O", 0.3233, 0.5215, 0.6599], ["Si", 0.231, 0.3515, 0.6719], ["O", 0.7845, 0.8683, 0.6922], ["Ca", 0.1216, 0.1491, 0.6246], ["N", 0.883, 0.6682, 0.601], ["Ca", 0.0806, 0.8127, 0.7537], ["O", 0.835, 0.1626, 0.9653], ["Ca", 0.8256, 0.8036, 0.9379], ["O", 0.9982, 0.9781, 0.9642], ["O", 0.8346, 0.7557, 0.7376], ["Si", 0.4681, 0.6924, 0.7484], ["Ca", 0.498, 0.6433, 0.6228], ["O", 0.8884, 0.5714, 0.925], ["Ca", 0.0984, 0.1536, 0.7333], ["O", 0.5657, 0.8246, 0.6534], ["Ca", 0.3193, 0.8644, 0.8749], ["Si", 0.8229, 0.0095, 0.6046], ["O", 0.9842, 0.5117, 0.9689], ["Ca", 0.7942, 0.8187, 0.8075], ["O", 0.3525, 0.9651, 0.7361], ["O", 0.3274, 0.6614, 0.5981], ["O", 0.0127, 0.2441, 0.7626], ["O", 0.3753, 0.0357, 0.6391], ["Ca", 0.2662, 0.91, 0.9436], ["Si", 0.9837, 0.2199, 0.7956], ["O", 0.5086, 0.8844, 0.8408], ["O", 0.4789, 0.3423, 0.8156], ["Si", 0.7225, 0.5189, 0.6687], ["Ca", 0.4698, 0.3484, 0.7212], ["O", 0.5047, 0.4868, 0.5957], ["Ca", 0.8146, 0.8062, 0.6476], ["O", 0.8461, 0.6602, 0.9694], ["O", 0.8575, 0.0289, 0.6361], ["O", 0.1534, 0.3285, 0.5956], ["N", 0.3162, 0.6862, 0.9633], ["O", 0.4988, 0.0073, 0.9662], ["Ca", 0.537, 0.8671, 0.936], ["O", 0.7646, 0.2745, 0.9084], ["O", 0.7016, 0.3016, 0.8546], ["Si", 0.0445, 0.7765, 0.8163], ["O", 0.8847, 0.6869, 0.8299], ["Ca", 0.0785, 0.4361, 0.8415], ["O", 0.791, 0.4583, 0.6425], ["N", 0.5258, 0.5816, 0.7333], ["O", 0.0693, 0.2967, 0.6599], ["O", 0.8178, 0.1475, 0.5925], ["Si", 0.3439, 0.0223, 0.6065], ["Ca", 0.3333, 0.8114, 0.8043], ["Si", 0.8815, 0.8028, 0.7049], ["O", 0.1426, 0.7621, 0.9073], ["O", 0.112, 0.5079, 0.9231], ["O", 0.4819, 0.0061, 0.5941], ["Ca", 0.3943, 0.4846, 0.8036], ["O", 0.2858, 0.8336, 0.688], ["Ca", 0.5539, 0.203, 0.9311], ["O", 0.2482, 0.3331, 0.7044], ["Si", 0.828, 0.49, 0.6099], ["Si", 0.6774, 0.6686, 0.7533], ["O", 0.6689, 0.8211, 0.9668], ["Si", 0.5007, 0.6109, 0.9003], ["Si", 0.468, 0.7158, 0.8458], ["O", 0.3409, 0.149, 0.9634], ["O", 0.6276, 0.5757, 0.6509], ["O", 0.533, 0.4947, 0.8873], ["Ca", 0.2267, 0.0112, 0.6746], ["O", 0.277, 0.1461, 0.7548], ["N", 0.9684, 0.5074, 0.8764], ["Ca", 0.7267, 0.0333, 0.6732], ["O", 0.6283, 0.7887, 0.7652], ["O", 0.5836, 0.6754, 0.8335], ["Ca", 0.13, 0.4731, 0.6259], ["O", 0.9638, 0.9998, 0.592], ["Si", 0.842, 0.513, 0.9558], ["Ca", 0.9453, 0.2602, 0.928], ["O", 0.0535, 0.6177, 0.7337], ["O", 0.5555, 0.2476, 0.7523], ["O", 0.4313, 0.9823, 0.912], ["N", 0.8594, 0.6635, 0.6844], ["N", 0.687, 0.3703, 0.9648], ["O", 0.0536, 0.8972, 0.6395], ["N", 0.3317, 0.1649, 0.5962], ["Ca", 0.5241, 0.6687, 0.6876], ["O", 0.3125, 0.6142, 0.8303], ["O", 0.4464, 0.7807, 0.7228], ["O", 0.6401, 0.7558, 0.9118]]}, "structure_after_r2scan": {"lattice_angstrom": [[9.228, 5.328, 0.0], [-9.228, 5.328, 0.0], [0.0, 0.0, 48.804]], "sites_fractional": [["Si", 0.9947, 0.4929, 0.5611], ["Si", 0.1708, 0.8356, 0.5614], ["Si", 0.9967, 0.0003, 0.5591], ["Si", 0.1659, 0.3314, 0.5628], ["Si", 0.3308, 0.6621, 0.5646], ["Si", 0.3326, 0.1665, 0.5621], ["Si", 0.499, 0.4941, 0.563], ["Si", 0.6658, 0.8318, 0.5604], ["Si", 0.4983, 0.9996, 0.5606], ["Si", 0.6652, 0.3352, 0.5606], ["Si", 0.8441, 0.6699, 0.5641], ["Si", 0.8305, 0.1654, 0.5593], ["C", 0.1641, 0.6628, 0.5502], ["C", 0.3337, 0.9999, 0.5475], ["C", 0.1656, 0.1662, 0.5487], ["C", 0.3335, 0.4989, 0.5498], ["C", 0.4976, 0.8304, 0.5497], ["C", 0.4991, 0.3316, 0.5483], ["C", 0.6706, 0.6654, 0.5509], ["C", 0.8296, 0.9983, 0.5467], ["C", 0.6652, 0.1679, 0.5485], ["C", 0.8335, 0.5011, 0.5486], ["C", 0.0021, 0.8344, 0.5491], ["C", 0.9993, 0.3313, 0.5485], ["Si", 0.1665, 0.6655, 0.5107], ["Si", 0.3332, 0.0001, 0.5097], ["Si", 0.1671, 0.167, 0.5101], ["Si", 0.3333, 0.4998, 0.5109], ["Si", 0.4988, 0.832, 0.5104], ["Si", 0.4994, 0.3328, 0.51], ["Si", 0.6678, 0.666, 0.5108], ["Si", 0.8324, 0.9996, 0.5089], ["Si", 0.6659, 0.167, 0.5097], ["Si", 0.8333, 0.5008, 0.5099], ["Si", 1.0, 0.8328, 0.5101], ["Si", 0.0004, 0.3333, 0.5099], ["C", 0.1667, 0.5, 0.4971], ["C", 0.3333, 0.8333, 0.4971], ["C", 0.1667, 1.0, 0.4971], ["C", 0.3333, 0.3333, 0.4971], ["C", 0.5, 0.6667, 0.4971], ["C", 0.5, 0.1667, 0.4971], ["C", 0.6667, 0.5, 0.4971], ["C", 0.8333, 0.8333, 0.4971], ["C", 0.6667, 1.0, 0.4971], ["C", 0.8333, 0.3333, 0.4971], ["C", 0.0, 0.6667, 0.4971], ["C", 0.0, 0.1667, 0.4971], ["Si", 0.1667, 0.5, 0.4583], ["Si", 0.3333, 0.8333, 0.4583], ["Si", 0.1667, 1.0, 0.4583], ["Si", 0.3333, 0.3333, 0.4583], ["Si", 0.5, 0.6667, 0.4583], ["Si", 0.5, 0.1667, 0.4583], ["Si", 0.6667, 0.5, 0.4583], ["Si", 0.8333, 0.8333, 0.4583], ["Si", 0.6667, 1.0, 0.4583], ["Si", 0.8333, 0.3333, 0.4583], ["Si", 0.0, 0.6667, 0.4583], ["Si", 0.0, 0.1667, 0.4583], ["C", 0.1667, 0.6667, 0.4454], ["C", 0.3333, 0.0, 0.4454], ["C", 0.1667, 0.1667, 0.4454], ["C", 0.3333, 0.5, 0.4454], ["C", 0.5, 0.8333, 0.4454], ["C", 0.5, 0.3333, 0.4454], ["C", 0.6667, 0.6667, 0.4454], ["C", 0.8333, 0.0, 0.4454], ["C", 0.6667, 0.1667, 0.4454], ["C", 0.8333, 0.5, 0.4454], ["C", 0.0, 0.8333, 0.4454], ["C", 0.0, 0.3333, 0.4454], ["Si", 0.1667, 0.6667, 0.4067], ["Si", 0.3333, 0.0, 0.4067], ["Si", 0.1667, 0.1667, 0.4067], ["Si", 0.3333, 0.5, 0.4067], ["Si", 0.5, 0.8333, 0.4067], ["Si", 0.5, 0.3333, 0.4067], ["Si", 0.6667, 0.6667, 0.4067], ["Si", 0.8333, 0.0, 0.4067], ["Si", 0.6667, 0.1667, 0.4067], ["Si", 0.8333, 0.5, 0.4067], ["Si", 0.0, 0.8333, 0.4067], ["Si", 0.0, 0.3333, 0.4067], ["C", 1.0, 0.5, 0.394], ["C", 0.1667, 0.8333, 0.394], ["C", 0.0, 0.0, 0.394], ["C", 0.1667, 0.3333, 0.394], ["C", 0.3333, 0.6667, 0.394], ["C", 0.3333, 0.1667, 0.394], ["C", 0.5, 0.5, 0.394], ["C", 0.6667, 0.8333, 0.394], ["C", 0.5, 1.0, 0.394], ["C", 0.6667, 0.3333, 0.394], ["C", 0.8333, 0.6667, 0.394], ["C", 0.8333, 0.1667, 0.394], ["Si", 1.0, 0.5, 0.3552], ["Si", 0.1667, 0.8333, 0.3552], ["Si", 0.0, 0.0, 0.3552], ["Si", 0.1667, 0.3333, 0.3552], ["Si", 0.3333, 0.6667, 0.3552], ["Si", 0.3333, 0.1667, 0.3552], ["Si", 0.5, 0.5, 0.3552], ["Si", 0.6667, 0.8333, 0.3552], ["Si", 0.5, 1.0, 0.3552], ["Si", 0.6667, 0.3333, 0.3552], ["Si", 0.8333, 0.6667, 0.3552], ["Si", 0.8333, 0.1667, 0.3552], ["C", 0.1667, 0.6667, 0.3422], ["C", 0.3333, 0.0, 0.3422], ["C", 0.1667, 0.1667, 0.3422], ["C", 0.3333, 0.5, 0.3422], ["C", 0.5, 0.8333, 0.3422], ["C", 0.5, 0.3333, 0.3422], ["C", 0.6667, 0.6667, 0.3422], ["C", 0.8333, 0.0, 0.3422], ["C", 0.6667, 0.1667, 0.3422], ["C", 0.8333, 0.5, 0.3422], ["C", 0.0, 0.8333, 0.3422], ["C", 0.0, 0.3333, 0.3422], ["H", 0.1667, 0.6667, 0.3203], ["H", 0.3333, 0.0, 0.3203], ["H", 0.1667, 0.1667, 0.3203], ["H", 0.3333, 0.5, 0.3203], ["H", 0.5, 0.8333, 0.3203], ["H", 0.5, 0.3333, 0.3203], ["H", 0.6667, 0.6667, 0.3203], ["H", 0.8333, 0.0, 0.3203], ["H", 0.6667, 0.1667, 0.3203], ["H", 0.8333, 0.5, 0.3203], ["H", 0.0, 0.8333, 0.3203], ["H", 0.0, 0.3333, 0.3203], ["Si", 0.9967, 0.4991, 0.002], ["Si", 0.1659, 0.8332, 0.0085], ["Si", 0.9994, 0.0007, 0.9967], ["Si", 0.1668, 0.3391, 0.9973], ["Si", 0.3358, 0.6753, 0.9976], ["Si", 0.331, 0.1636, 0.9959], ["Si", 0.5007, 0.4998, 0.0061], ["Si", 0.6688, 0.8357, 0.9992], ["Si", 0.5043, 0.0029, 0.9988], ["Si", 0.6697, 0.3371, 0.9985], ["Si", 0.8353, 0.6642, 0.0024], ["Si", 0.8326, 0.165, 0.9978], ["C", 0.167, 0.6661, 0.0136], ["C", 0.334, 0.0012, 0.0125], ["C", 0.1673, 0.1702, 0.0097], ["C", 0.3342, 0.5043, 0.0115], ["C", 0.5015, 0.8354, 0.0123], ["C", 0.4974, 0.3303, 0.0117], ["C", 0.6683, 0.667, 0.0132], ["C", 0.8352, 0.0003, 0.0123], ["C", 0.6678, 0.1694, 0.0122], ["C", 0.8327, 0.4996, 0.015], ["C", 0.9994, 0.8355, 0.0134], ["C", 0.0012, 0.334, 0.0122], ["Si", 0.1671, 0.6663, 0.0525], ["Si", 0.334, 0.0009, 0.0519], ["Si", 0.1661, 0.1676, 0.0498], ["Si", 0.3331, 0.5006, 0.0514], ["Si", 0.5007, 0.8342, 0.0508], ["Si", 0.499, 0.3318, 0.0514], ["Si", 0.6669, 0.6668, 0.0522], ["Si", 0.8338, 0.001, 0.0506], ["Si", 0.6677, 0.167, 0.0506], ["Si", 0.8326, 0.4987, 0.0524], ["Si", 0.9995, 0.8341, 0.0524], ["Si", 0.9994, 0.3319, 0.0509], ["C", 0.1667, 0.5, 0.0644], ["C", 0.3333, 0.8333, 0.0644], ["C", 0.1667, 1.0, 0.0644], ["C", 0.3333, 0.3333, 0.0644], ["C", 0.5, 0.6667, 0.0644], ["C", 0.5, 0.1667, 0.0644], ["C", 0.6667, 0.5, 0.0644], ["C", 0.8333, 0.8333, 0.0644], ["C", 0.6667, 1.0, 0.0644], ["C", 0.8333, 0.3333, 0.0644], ["C", 0.0, 0.6667, 0.0644], ["C", 0.0, 0.1667, 0.0644], ["Si", 0.1667, 0.5, 0.1032], ["Si", 0.3333, 0.8333, 0.1032], ["Si", 0.1667, 1.0, 0.1032], ["Si", 0.3333, 0.3333, 0.1032], ["Si", 0.5, 0.6667, 0.1032], ["Si", 0.5, 0.1667, 0.1032], ["Si", 0.6667, 0.5, 0.1032], ["Si", 0.8333, 0.8333, 0.1032], ["Si", 0.6667, 1.0, 0.1032], ["Si", 0.8333, 0.3333, 0.1032], ["Si", 0.0, 0.6667, 0.1032], ["Si", 0.0, 0.1667, 0.1032], ["C", 0.1667, 0.6667, 0.1161], ["C", 0.3333, 0.0, 0.1161], ["C", 0.1667, 0.1667, 0.1161], ["C", 0.3333, 0.5, 0.1161], ["C", 0.5, 0.8333, 0.1161], ["C", 0.5, 0.3333, 0.1161], ["C", 0.6667, 0.6667, 0.1161], ["C", 0.8333, 0.0, 0.1161], ["C", 0.6667, 0.1667, 0.1161], ["C", 0.8333, 0.5, 0.1161], ["C", 0.0, 0.8333, 0.1161], ["C", 0.0, 0.3333, 0.1161], ["Si", 0.1667, 0.6667, 0.1548], ["Si", 0.3333, 0.0, 0.1548], ["Si", 0.1667, 0.1667, 0.1548], ["Si", 0.3333, 0.5, 0.1548], ["Si", 0.5, 0.8333, 0.1548], ["Si", 0.5, 0.3333, 0.1548], ["Si", 0.6667, 0.6667, 0.1548], ["Si", 0.8333, 0.0, 0.1548], ["Si", 0.6667, 0.1667, 0.1548], ["Si", 0.8333, 0.5, 0.1548], ["Si", 0.0, 0.8333, 0.1548], ["Si", 0.0, 0.3333, 0.1548], ["C", 1.0, 0.5, 0.1676], ["C", 0.1667, 0.8333, 0.1676], ["C", 0.0, 0.0, 0.1676], ["C", 0.1667, 0.3333, 0.1676], ["C", 0.3333, 0.6667, 0.1676], ["C", 0.3333, 0.1667, 0.1676], ["C", 0.5, 0.5, 0.1676], ["C", 0.6667, 0.8333, 0.1676], ["C", 0.5, 1.0, 0.1676], ["C", 0.6667, 0.3333, 0.1676], ["C", 0.8333, 0.6667, 0.1676], ["C", 0.8333, 0.1667, 0.1676], ["Si", 1.0, 0.5, 0.2064], ["Si", 0.1667, 0.8333, 0.2064], ["Si", 0.0, 0.0, 0.2064], ["Si", 0.1667, 0.3333, 0.2064], ["Si", 0.3333, 0.6667, 0.2064], ["Si", 0.3333, 0.1667, 0.2064], ["Si", 0.5, 0.5, 0.2064], ["Si", 0.6667, 0.8333, 0.2064], ["Si", 0.5, 1.0, 0.2064], ["Si", 0.6667, 0.3333, 0.2064], ["Si", 0.8333, 0.6667, 0.2064], ["Si", 0.8333, 0.1667, 0.2064], ["C", 0.1667, 0.6667, 0.2193], ["C", 0.3333, 0.0, 0.2193], ["C", 0.1667, 0.1667, 0.2193], ["C", 0.3333, 0.5, 0.2193], ["C", 0.5, 0.8333, 0.2193], ["C", 0.5, 0.3333, 0.2193], ["C", 0.6667, 0.6667, 0.2193], ["C", 0.8333, 0.0, 0.2193], ["C", 0.6667, 0.1667, 0.2193], ["C", 0.8333, 0.5, 0.2193], ["C", 0.0, 0.8333, 0.2193], ["C", 0.0, 0.3333, 0.2193], ["H", 0.1667, 0.6667, 0.2412], ["H", 0.3333, 0.0, 0.2412], ["H", 0.1667, 0.1667, 0.2412], ["H", 0.3333, 0.5, 0.2412], ["H", 0.5, 0.8333, 0.2412], ["H", 0.5, 0.3333, 0.2412], ["H", 0.6667, 0.6667, 0.2412], ["H", 0.8333, 0.0, 0.2412], ["H", 0.6667, 0.1667, 0.2412], ["H", 0.8333, 0.5, 0.2412], ["H", 0.0, 0.8333, 0.2412], ["H", 0.0, 0.3333, 0.2412], ["N", 0.1909, 0.8566, 0.5963], ["Si", 0.4156, 0.8881, 0.7127], ["O", 0.7015, 0.5697, 0.7801], ["O", 0.0965, 0.6717, 0.7954], ["O", 0.2922, 0.2379, 0.6577], ["O", 0.1539, 0.2651, 0.8132], ["O", 0.198, 0.8595, 0.8359], ["O", 0.9619, 0.4643, 0.5955], ["O", 0.0998, 0.6676, 0.639], ["O", 0.0457, 0.8863, 0.796], ["O", 0.5531, 0.0178, 0.6988], ["O", 0.3753, 0.5303, 0.9253], ["O", 0.9327, 0.3133, 0.807], ["Ca", 0.6596, 0.3454, 0.7929], ["Si", 0.8317, 0.32, 0.8781], ["Si", 0.0333, 0.5803, 0.906], ["O", 0.3419, 0.613, 0.7704], ["O", 0.6823, 0.851, 0.5951], ["Ca", 0.0588, 0.6076, 0.6918], ["O", 0.6105, 0.3672, 0.6833], ["O", 0.1767, 0.3734, 0.9636], ["Si", 0.2482, 0.5267, 0.9444], ["O", 0.9045, 0.2172, 0.8703], ["O", 0.6829, 0.3585, 0.5949], ["Ca", 0.4953, 0.3192, 0.6305], ["Ca", 0.6618, 0.4856, 0.8519], ["Ca", 0.3653, 0.81, 0.6465], ["Si", 0.4113, 0.0862, 0.7592], ["Si", 0.0588, 0.7694, 0.6201], ["O", 0.4267, 0.6623, 0.8786], ["O", 0.0526, 0.9167, 0.71], ["Ca", 0.0813, 0.483, 0.7683], ["Ca", 0.7374, 0.0982, 0.8369], ["O", 0.4032, 0.032, 0.7903], ["Ca", 0.2602, 0.104, 0.8136], ["O", 0.872, 0.0427, 0.8083], ["O", 0.3283, 0.5117, 0.6601], ["Si", 0.2347, 0.3417, 0.6721], ["O", 0.7869, 0.8554, 0.6934], ["Ca", 0.1238, 0.1435, 0.6246], ["N", 0.8856, 0.664, 0.6009], ["Ca", 0.0832, 0.7952, 0.754], ["O", 0.8362, 0.1608, 0.9653], ["Ca", 0.8264, 0.803, 0.9382], ["O", 0.9988, 0.9764, 0.9643], ["O", 0.8369, 0.7357, 0.7381], ["Si", 0.4717, 0.6709, 0.7487], ["Ca", 0.4995, 0.6382, 0.6228], ["O", 0.8918, 0.565, 0.9245], ["Ca", 0.1034, 0.1403, 0.7337], ["O", 0.5693, 0.8126, 0.6546], ["Ca", 0.3228, 0.8523, 0.8747], ["Si", 0.8223, 0.0059, 0.6053], ["O", 0.9848, 0.5101, 0.9689], ["Ca", 0.7988, 0.8017, 0.8078], ["O", 0.3612, 0.9355, 0.7405], ["O", 0.3286, 0.6559, 0.5981], ["O", 0.0263, 0.2301, 0.7649], ["O", 0.372, 0.0205, 0.6396], ["Ca", 0.2681, 0.9085, 0.9427], ["Si", 0.9942, 0.2031, 0.7977], ["O", 0.5129, 0.869, 0.8411], ["O", 0.4816, 0.3277, 0.8177], ["Si", 0.7279, 0.5103, 0.6682], ["Ca", 0.4738, 0.3264, 0.7208], ["O", 0.5041, 0.4821, 0.5957], ["Ca", 0.817, 0.8006, 0.6481], ["O", 0.8472, 0.6575, 0.9689], ["O", 0.8554, 0.0222, 0.6369], ["O", 0.1538, 0.3238, 0.5957], ["N", 0.3165, 0.6781, 0.9634], ["O", 0.4965, 0.0011, 0.9661], ["Ca", 0.533, 0.8572, 0.9365], ["O", 0.7671, 0.268, 0.9091], ["O", 0.7094, 0.2881, 0.8545], ["Si", 0.0511, 0.7648, 0.8167], ["O", 0.8929, 0.677, 0.8308], ["Ca", 0.0879, 0.417, 0.8438], ["O", 0.7985, 0.4523, 0.6422], ["N", 0.5289, 0.5595, 0.7343], ["O", 0.0739, 0.2888, 0.6599], ["O", 0.8185, 0.144, 0.5929], ["Si", 0.345, 0.0147, 0.607], ["Ca", 0.341, 0.8007, 0.8037], ["Si", 0.8839, 0.7889, 0.7057], ["O", 0.1493, 0.7502, 0.9074], ["O", 0.1117, 0.4951, 0.9237], ["O", 0.4843, 0.0037, 0.5941], ["Ca", 0.3969, 0.4671, 0.8043], ["O", 0.2826, 0.8176, 0.6904], ["Ca", 0.5573, 0.1989, 0.9311], ["O", 0.2516, 0.3212, 0.7046], ["Si", 0.8312, 0.4862, 0.6096], ["Si", 0.6807, 0.647, 0.7541], ["O", 0.6706, 0.8197, 0.9668], ["Si", 0.5024, 0.599, 0.901], ["Si", 0.4705, 0.7001, 0.846], ["O", 0.3397, 0.1447, 0.9637], ["O", 0.6337, 0.568, 0.6505], ["O", 0.538, 0.4828, 0.8889], ["Ca", 0.2248, 0.998, 0.675], ["O", 0.2871, 0.1278, 0.7514], ["N", 0.974, 0.4939, 0.8767], ["Ca", 0.7272, 0.0198, 0.6753], ["O", 0.6314, 0.7679, 0.7658], ["O", 0.5863, 0.6583, 0.8341], ["Ca", 0.1301, 0.4662, 0.6261], ["O", 0.9627, 0.9961, 0.5924], ["Si", 0.8427, 0.5092, 0.9553], ["Ca", 0.9457, 0.246, 0.9274], ["O", 0.0561, 0.5984, 0.7346], ["O", 0.5639, 0.2287, 0.7525], ["O", 0.4337, 0.9768, 0.9117], ["N", 0.8631, 0.6527, 0.6846], ["N", 0.6866, 0.3686, 0.9646], ["O", 0.0545, 0.8919, 0.6397], ["N", 0.3341, 0.1587, 0.5967], ["Ca", 0.5296, 0.6507, 0.6879], ["O", 0.3161, 0.6005, 0.8301], ["O", 0.4503, 0.7584, 0.7228], ["O", 0.6391, 0.7475, 0.9122]]}, "definitions": "The barrier for holes is the channel's valence edge less the insulator's, and that for electrons is the insulator's conduction edge less the channel's. By our own rule, the glass's valence edge passes over one filled level for every 20 anions, which in oxides usually puts it 0.2 to 0.7 eV under the highest, and with nitrogen can put it further. Its conduction edge passes over up to as many empty levels that are spread over fewer than ten atoms.", "run_times": ["r²SCAN and HSE06 on the channel's crystal (8 atoms): 8 s on 16 vCPUs (Intel Xeon).", "melt, quench and vibrations of the glass with PET-MAD, 6 runs (117 atoms): 2,469 to 2,604 s each on 4 vCPUs (AMD EPYC).", "r²SCAN relaxation of the glass in the DFT code, 6 runs (117 atoms): 435 to 761 s each on 16 vCPUs (Intel Xeon).", "levels of the glass in the DFT code, once with HSE06 and twice with dielectric-dependent PBE0, 6 runs (117 atoms): 276 to 743 s each on 16 vCPUs (AMD EPYC, Intel Xeon).", "melt and quench of the insulator on the channel with PET-MAD, 10 runs (289 atoms): 979 to 1,492 s each on 16 vCPUs (AMD EPYC, Intel Xeon).", "r²SCAN relaxation of the stack in the DFT code, 10 runs (385 atoms): 269 to 804 s each on 16 vCPUs (AMD EPYC, Intel Xeon)."]}